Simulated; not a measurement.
{"formula": "Mn2AuS4", "space_group": "Fd-3m", "property": "band gap", "method": {"name": "HSE06, without phonons or spin–orbit coupling", "program": "dft", "known_error": "In our tests HSE06 and r²SCAN disagreed on which magnets are half-metals, as on Co₂MnSi and Co₂FeSi, and we have no test of one spin's gap against measurement."}, "notes": ["HSE06 exaggerates a metal's splitting of the spins, and can make a half-metal of one that really has no such gap, or no moments.", "The calculation keeps the crystal's symmetry, so it could miss a gap that needs orbitals or charges to order, or atoms to pair.", "The remaining notes are on the crystal's structure and ground state.", "Without a U, r²SCAN can turn an insulating sulfide or selenide with moments into a metal, as r²SCAN did GaV₄S₈ in our tests, though most such metals had no gap in HSE06 either.", "r²SCAN can give a metal moments that are too large, or that the real one lacks, and can choose the wrong order."], "values": {"band_gap_eV": 0.0, "gap_of_one_spin_eV": 1.2}, "structure": {"origin_choice": 2, "cell": {"a": 10.167}, "sites": [["Mn", "16c", 0, 0, 0], ["Au", "8b", 0.375, 0.375, 0.375], ["S", "32e", 0.2375, 0.2375, 0.2375]], "relaxed_in": "r²SCAN", "starting_structure": "a calculated one from the Alexandria database"}, "ground_state": {"method": "r²SCAN", "program": "dft", "energy_above_hull_meV_per_atom": 47, "band_gap_eV": 0.0, "band_gap_with_spin_orbit_eV": 0.0, "magnetic_order": "ferromagnetic"}, "notes_on_the_results": {"notes": ["It is a half-metal in HSE06: the minority spin has a gap of 1.20 eV, with the Fermi level about 0.4 eV above the gap's lower edge.", "In r²SCAN it isn't a half-metal."]}, "run_times": {"this_property": ["HSE06 single point with band energies, 2 runs (14 atoms, 4×4×4 k-mesh, bands at 3 k-points, spin-polarised): 60 to 62 s each on 16 vCPUs (AMD EPYC).", "PBEsol+U single point, 2 runs (14 atoms, 2×2×2 k-mesh, spin-polarised): 5 to 6 s each on 4 vCPUs (AMD EPYC).", "PBEsol+U search for the lowest filling of the orbitals (14 atoms, 2×2×2 k-mesh, spin-polarised, light settings): 6 s on 4 vCPUs (AMD EPYC).", "Together these used 34 vCPU-minutes."]}}